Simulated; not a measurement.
{"formula": "Cd3SeS2", "space_group": "Fdd2", "property": "point defect", "of": {"defect": "N on S's site", "site": ["S", "8a", 0, 0, 0.6293]}, "method": {"name": "HSE06 supercell at one k-point, with the atoms held where r²SCAN+rVV10 left them after a search in PBEsol, and corrected for its size", "program": "VASP 6.6.1, with our DFT code for the band gap and the permittivities, and pydefect 0.10.1 for the correction"}, "notes": ["VASP then ran HSE06 on six of the defect's structures and on the perfect cell, with the atoms held. Those are the states that were stable in r²SCAN or might become so, and the hybrid hasn't tested any other charge. The valence-band top is the perfect cell's highest level, moved by r²SCAN's step from its k-point to the true top, and the gap of 1.9 eV is HSE06's by our DFT code.", "Each charge's spin was chosen at a k-point that splits degenerate levels, and in PBEsol unless another came close there, so a higher one may be the true one. Only the nearest neighbours are listed, so longer bonds may be left out.", "The remaining notes are on the crystal's structure and ground state.", "The gap in r²SCAN+rVV10 is typically 20 to 30% too narrow, by our tests."], "caution": "Some of these results are doubtful; see the notes after them.", "values": {"host_band_gap_eV": 1.89, "stable_charges": null, "transition_levels": [{"charges": "+3/+2", "above_valence_band_eV": 0.04, "below_conduction_band_eV": 1.86}, {"charges": "+2/0", "above_valence_band_eV": null, "below_conduction_band_eV": null}, {"charges": "0/-1", "above_valence_band_eV": 0.46, "below_conduction_band_eV": 1.44}]}, "structure": {"cell": {"a": 8.391, "b": 25.18, "c": 11.857}, "sites": [["Cd", "16b", 0.0003, 0.2462, 0], ["Cd", "16b", 0.007, 0.0815, 0.5045], ["Cd", "16b", 0.0073, 0.4174, 0.5066], ["Se", "16b", 0.0007, 0.3317, 0.1283], ["S", "8a", 0, 0, 0.1292], ["S", "8a", 0, 0, 0.6293], ["S", "16b", 0.0004, 0.1656, 0.1284]], "relaxed_in": "r²SCAN+rVV10", "starting_structure": "a calculated one from the Alexandria database"}, "ground_state": {"method": "r²SCAN+rVV10", "program": "our DFT code", "energy_above_hull_meV_per_atom": 5, "magnetic_order": "none"}, "notes_on_the_results": {"notes": ["Charges from +3 to −1 were calculated, in a supercell of 72 atoms whose images lie 11.9 Å apart. There, at one mean-value k-point, away from Γ, VASP relaxed 20 defect structures with PBEsol, and then, with r²SCAN+rVV10, the best at each charge that the defect held. A relaxation stops, often at its first step in the second functional, once it is predicted to gain under 4 meV more in the first or 8 meV in the second, and that gain is counted. One that runs out of steps may have up to 50 meV left. The size correction (after Kumagai and Oba) uses a static permittivity of 9.3. Of three sites it is on the one that is lowest at a charge of −1, by 0.02 and 0.04 eV in PBEsol. Its other charges were started only there, and on another site its levels may differ.", "The study in r²SCAN has these doubts. The closed shell at a charge of +1 came out unstable beside a stable open one, from whose structure it wasn't started. So a lower form or spin of it may have been missed, and its energy and levels aren't settled. The hybrid ran only on its structures, so a level beside a charge of +1 isn't settled here either.", "As the Fermi level rises through the gap, the defect's charge seems to go from +3 to +2, then 0, then −1. (+3/+2) lies 0.04 eV above the valence-band top and 1.86 eV below the conduction-band bottom. (+2/0) isn't settled, and came out 0.41 eV above the valence-band top and 1.48 eV below the conduction-band bottom. It takes more than one electron at once (negative U), and there the charge +1 lies 0.14 eV higher. (0/−1) lies 0.46 eV above the valence-band top and 1.44 eV below the conduction-band bottom.", "Counting from the valence-band top, the study from r²SCAN+rVV10's energies, in the same gap, has (+2/0) at 0.09 eV; (0/−1) at 0.56 eV. Not all of that study's levels are settled.", "At a charge of −1, it has 4 Cd at 2.16 Å, where S had 4 Cd at 2.53 Å. At a charge of 0, with one unpaired electron and 53% of the atoms' spin on one N, it has 4 Cd at 2.18 to 2.21 Å, where S had 4 Cd at 2.53 Å. At a charge of +2, with one unpaired electron and 77% of the atoms' spin on one N, it has 1 S at 1.66 Å and 2 Cd at 2.27 Å, where S had 4 Cd at 2.53 Å (of which 2 Cd are now 3.01 to 4.58 Å away), and lies 1.4 Å off the site, and one S atom has moved 1.5 Å towards the defect's site. At a charge of +3, with two unpaired electrons and 86% of the atoms' spin on one N and one S, it has 1 S at 1.58 Å and 2 Cd at 2.35 to 2.38 Å, where S had 4 Cd at 2.53 Å (of which 2 Cd are now 3.24 to 4.29 Å away), and lies 1.1 Å off the site, and one S atom has moved 1.8 Å towards the defect's site.", "At a charge of +3, HSE06 leaves a force of 1.0 eV/Å, net of any in the perfect cell, on an atom, so that state might gain up to some tenths of an eV by relaxing.", "That near the valence-band top, and at so high a charge, (+3/+2) may not lie in the gap at all, given the error of the correction for the cell's size."], "on_the_method": {"known_error": "Only two deep acceptors' levels were checked, which were 0.06 and 0.13 eV deeper than measured."}}, "run_times": {"this_property": ["Our DFT code, r²SCAN single point (24 atoms, 25 k-points): 76 s on 4 vCPUs (AMD EPYC).", "Our DFT code, r²SCAN single point (24 atoms, 75 k-points): 25 s on 16 vCPUs (AMD EPYC).", "Our DFT code, r²SCAN single point with band energies (24 atoms, 25 k-points, bands at 33 k-points): 31 s on 16 vCPUs (AMD EPYC).", "Our DFT code, r²SCAN single point with band energies (24 atoms, 25 k-points, bands at 4 k-points): 43 s on 4 vCPUs (AMD EPYC).", "Our DFT code, HSE06 single point (24 atoms, 32 k-points): 5.1 min on 32 vCPUs (AMD EPYC).", "Our DFT code, r²SCAN single point with band energies (24 atoms, 32 k-points, bands at 4 k-points): 32 s on 4 vCPUs (AMD EPYC).", "Our DFT code, r²SCAN DFPT Γ-point phonons, permittivity and Born charges with their ground state (24 atoms, 48 k-points, 160-point k-mesh for the density and further k-points of its own for the field's response): 8.0 min on 16 vCPUs (AMD EPYC).", "pydefect, finite-size charge corrections, 29 runs: 2 to 3 s each on 4 vCPUs (AMD EPYC), summing to 67 s.", "Its runs, timed or not, include those on the perfect crystal, and the semilocal search for the defect's structures."]}}